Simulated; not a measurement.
{"formula": "Mg2SiO4", "space_group": "Fd-3m", "property": "spin–orbit splittings at the band edges", "method": {"name": "r²SCAN with spin–orbit coupling", "program": "dft", "known_error": "In our tests on 11 semiconductors with no atom heavier than tellurium, r²SCAN's split-off energies were typically 5% under the measured ones (in Carrier and Wei, arXiv:cond-mat/0403409), while its gaps are usually too narrow, and its spin splittings have had only one test against measurement (Sakano et al., arXiv:1205.3005)."}, "notes": ["The bands, and so the gap, were made self-consistent with spin–orbit coupling, with no atom moved.", "The crystal has an inversion, which with time reversal keeps every level twofold, so no band's spins are split.", "Coordinates of k are in the reciprocal axes of the conventional cell.", "The remaining notes are on the crystal's structure and ground state.", "A real form can lie above another if it is made at high pressure or temperature. DFT can also misrank two forms, as r²SCAN puts rutile above anatase, and hcp Co above bcc.", "The gap in r²SCAN is typically 20 to 30% too narrow, by our tests."], "values": {"r²SCAN_gap_without_the_coupling_eV": 5.96, "r²SCAN_gap_with_the_coupling_eV": 5.96, "valence_top_at": "near k = (0.1, 0.1, 0.1)", "conduction_bottom_at": "Γ", "valence_spin_splitting_meV": 0, "valence_spin_splitting_coefficient_α_eV_Å": 0, "conduction_spin_splitting_meV": 0, "conduction_spin_splitting_coefficient_α_eV_Å": 0}, "measured": ["Measured on Mg2SiO4 (forsterite, Pnma): band gap 8.8 eV (298 K, approximate value).", "Measured on Mg2SiO4 (forsterite, Pnma): band gap 8.7 eV (300 K, normal-incidence specular reflectance).", "Measured on Mg2SiO4 (forsterite, Pnma): band gap 7.8 eV."], "structure": {"origin_choice": 2, "cell": {"a": 8.061}, "sites": [["Mg", "16c", 0, 0, 0], ["Si", "8b", 0.375, 0.375, 0.375], ["O", "32e", 0.2558, 0.2558, 0.2558]], "relaxed_in": "r²SCAN", "starting_structure": "a calculated one from the Materials Project"}, "ground_state": {"method": "r²SCAN", "program": "dft", "energy_above_hull_meV_per_atom": 55, "magnetic_order": "none"}, "notes_on_the_results": {"notes": ["Without the coupling, neither edge is a threefold level that lies clear of the other bands, so no split-off energy is given.", "The remaining notes are on the crystal's structure and ground state.", "The crystal lies 55 meV per atom above another structure of this formula, a measured one (COD 9014297) in space group Pnma."]}, "run_times": {"this_property": ["r²SCAN+SOC single point with band energies (14 atoms, 4×4×4 k-mesh, with a search for the band edges): 22 s on 16 vCPUs (AMD EPYC)."]}}